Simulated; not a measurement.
{"formula": "SrClF", "space_group": "P4/nmm", "property": "point defect", "of": {"defect": "Sr vacancy"}, "method": {"name": "r²SCAN supercell at one k-point, searched from several starting structures in PBEsol, corrected for its size, and set against HSE06's band edges", "program": "VASP 6.6.1, with our DFT code for the band edges and the permittivity, and pydefect 0.10.1 for the correction"}, "notes": ["The remaining notes are on the crystal's structure and ground state.", "The gap of a halide in r²SCAN is typically 25 to 35% too narrow, by our tests."], "caution": "Some of these results are doubtful; see the notes after them.", "structure": {"origin_choice": 2, "cell": {"a": 4.124, "c": 6.98}, "sites": [["Sr", "2c", 0.25, 0.25, 0.2002], ["Cl", "2c", 0.25, 0.25, 0.6453], ["F", "2a", 0.75, 0.25, 0]], "relaxed_in": "r²SCAN", "starting_structure": "a measured one from the Crystallography Open Database"}, "values": {"host_band_gap_eV": 7.37, "stable_charges": [2, 1, 0, -2], "transition_levels": [{"charges": "+2/+1", "above_valence_band_eV": 0.66, "below_conduction_band_eV": 6.71}, {"charges": "+1/0", "above_valence_band_eV": 0.78, "below_conduction_band_eV": 6.59}, {"charges": "0/-2", "above_valence_band_eV": 1.64, "below_conduction_band_eV": 5.73}], "formation_energy_with_fermi_level_at_valence_band_top_eV": {"+2": 3.31, "+1": 3.97, "0": 4.75, "-1": 6.61, "-2": 8.03}, "formation_energy_with_fermi_level_in_mid_gap_eV": 0.66, "growth_for_these_energies": {"favours_the_defect": "most", "chemical_potentials_from_elements_at_0_K_eV": {"Sr": -6.53}, "in_equilibrium_with": ["Cl₂ gas at 1000 K and 1 bar", "solid SrF₂ from the Materials Project"]}, "opposite_growth": {"chemical_potentials_from_elements_at_0_K_eV": {"Sr": 0.0}, "in_equilibrium_with": ["elemental Sr"], "adds_to_formation_energy_eV": 6.53}, "unpaired_electrons": {"+2": 0, "+1": 1, "0": 0, "-2": 0}, "capture_of_a_carrier": {"charge_before": 0, "captures": "electron", "zero_phonon_line_eV": 5.5, "relaxation_energy_eV": 3.04, "mean_phonon_energy_meV": 51, "huang_rhys_factor": null, "classical_barrier_to_nonradiative_capture_eV": 0.5, "emission_peak_if_radiative_eV": 2.46, "emission_width_at_300_K_eV": 1.07}}, "ground_state": {"method": "r²SCAN", "program": "our DFT code", "energy_above_hull_meV_per_atom": 0, "magnetic_order": "none"}, "notes_on_the_results": {"notes": ["Charges from +2 to −2 were calculated, in a supercell of 48 atoms whose images lie 10.8 Å apart. There, at one mean-value k-point, away from Γ, VASP relaxed 35 defect structures with PBEsol, and then, with r²SCAN, the best at each charge that the defect held. A relaxation stops, often at its first step in the second functional, once it is predicted to gain under 4 meV more in the first or 8 meV in the second, and that gain is counted. One that runs out of steps may have up to 50 meV left. The size correction (after Kumagai and Oba) uses a static permittivity of 8.1.", "Aligned by the mean electrostatic potential, HSE06's valence-band top lies 0.60 eV below r²SCAN's, and its conduction-band bottom 0.26 eV above r²SCAN's, whose gap is 6.51 eV with the supercell's settings. Unless it is said below, a deep level stays put while those edges move, so its depth changes by that edge's shift.", "The level (0/−2) takes more than one electron at once (negative U), and there the charge −1 lies 0.23 eV higher.", "At a charge of −2, its 4 nearest F (at first 2.49 Å away) move about 0.2 Å outwards. At a charge of 0, one Cl atom nearby moves 2.1 Å towards the site, and then has 1 Cl at 1.99 Å. At a charge of +1, with one unpaired electron and 94% of the atoms' spin on four Cl, one Cl atom nearby moves 2.4 Å towards the site, and then has 1 Cl at 1.99 Å. At a charge of +2, one Cl atom nearby moves 2.1 Å towards the site, and then has 1 Cl at 2.05 Å and 1 F at 2.28 Å, while one other Cl atom moves 1.1 Å, and 4 atoms have between them formed 2 Cl–Cl bonds of 2.05 Å.", "At a charge of 0 the defect can capture an electron from the conduction-band bottom, which frees 5.50 eV. The atoms then move, by 9.5 amu^½ Å in mass-weighted distance, and give 3.04 eV to phonons, so the emission peaks at 2.46 eV. Of that relaxation, 0.37 eV is the correction for the cell's size, mostly for the ions' polarisation beyond it. The motion and its forces are only those within the cell. By the forces that set off that motion, the phonons' mean energy is 51 meV, and so the Huang–Rhys factor is 59. That makes the band 0.93 eV wide at half its height in the cold, and 1.07 eV at 300 K. The two states' parabolas cross 0.50 eV up, which is the classical barrier to capture without light. Any error in HSE06's gap passes into these energies. This capture is at the level (0/−1), 1.87 eV above the valence-band top and 5.50 eV below the conduction-band bottom. That isn't among the levels above, since the state at a charge of −1 misses being stable by 0.23 eV where it comes nearest. In that state, with one unpaired electron and 96% of the atoms' spin on two Cl, its 4 nearest F (at first 2.49 Å away) move about 0.2 Å outwards. Stiff modes rule the phonons' mean energy, and far softer ones the atoms' motion, so that Huang–Rhys factor can't be trusted. In our tests in GaN, this method's emission peaks were 0.15 to 0.9 eV too low.", "At a charge of +2 at least one starting structure didn't settle, or rearranged the whole cell, and is left out. At a charge of 0 or above, the vacancy's holes can bond the anions around it in many ways. So further starting structures brought those anions together, or moved one towards the empty site. The most promising new structures, if any, were also relaxed in r²SCAN, and count where it finds them clearly lower. A still lower one isn't ruled out.", "Cl₂ and F₂ are taken as no richer than at 1000 K and 1 bar, and all else is at 0 K. With the Fermi level less than 3.35 eV below the conduction-band bottom its energy is below zero, so it would form until it had pushed the Fermi level back.", "By this method, the last hole at a charge of +2 and +1 is bound hardly more deeply, if at all, than one that traps itself in the perfect crystal, which gains 1.19 eV with its self-interaction avoided. So it may belong or pass to the host, and those charges may not be stable. The charge +1 is stable by only 0.06 eV, which is within this method's error, so it may not be stable at all. Only the nearest neighbours are listed, so longer bonds may be left out. HSE06 often makes so wide a gap too narrow, by a few tenths of an eV or, in the widest, by over 2 eV, so levels may lie further from one edge or both than is given, and one just inside the true gap may be missed. The edges' error also passes into the formation energies of charged states, and of those with a shallow or localised carrier."], "on_the_method": {"known_error": "This sort of defect wasn't checked systematically, but donors' levels deeper than 0.1 eV were 0.4 eV from measured ones on average, and anion vacancies' 0.6 eV; formation energies were 0.5 eV off for Schottky and Frenkel pairs, nearly all in halides, and a like calculation of neutral oxygen vacancies was 0.8 eV off."}}, "run_times": {"this_property": ["Our DFT code, r²SCAN single point (6 atoms, 72 k-points): 8 s on 4 vCPUs (Intel Xeon).", "Our DFT code, HSE06 single point (6 atoms, 75 k-points): 8 s on 16 vCPUs (Intel Xeon).", "Our DFT code, r²SCAN single point with band energies (6 atoms, 245 k-points, bands at 4 k-points): 9 s on 4 vCPUs (Intel Xeon).", "Our DFT code, r²SCAN DFPT Γ-point phonons, permittivity and Born charges with their ground state (6 atoms, 72 k-points, further k-points of its own for the field's response): 15 s on 4 vCPUs (AMD EPYC).", "pydefect, finite-size charge corrections, 35 runs: 2 to 3 s each on 4 vCPUs, summing to 98 s.", "Its runs, timed or not, include those on the perfect crystal, and any on an element, but not those behind its hull of competing phases."]}}